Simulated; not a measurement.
{"formula": "Ba3SrMo2O9", "space_group": "P-3m1", "property": "a calculation that gave no result", "of": {"calculation": "magnetocrystalline anisotropy", "settings": {"functional": "r2SCAN", "self-consistent": false}}, "method": {"name": "magnetocrystalline anisotropy, for the crystal as relaxed in r²SCAN+U (U = 2.7 eV on Mo)", "program": "dft"}, "notes": ["The remaining notes are on the crystal's structure and ground state.", "The gap in r²SCAN+U may be too narrow, but a U on Mo or W can also open a gap in a crystal that is really a metal.", "r²SCAN+U can choose the wrong magnetic order, or give one to a crystal that really has none.", "A U can give moments to a compound with one d electron that really has none, as it does the metal SrVO₃, and VO₂, whose ions really pair."], "caution": "The crystal's structure or ground state is in some doubt; see the notes after the results.", "structure": {"cell": {"a": 5.96, "c": 7.452}, "sites": [["Ba", "1a", 0, 0, 0], ["Ba", "2d", "1/3", "2/3", 0.3006], ["Sr", "1b", 0, 0, 0.5], ["Mo", "2d", "1/3", "2/3", 0.8373], ["O", "3e", 0.5, 0, 0], ["O", "6i", 0.1787, 0.8213, 0.7034]], "relaxed_in": "r²SCAN+U (U = 2.7 eV on Mo)", "starting_structure": "a calculated one from the Alexandria database"}, "ground_state": {"method": "r²SCAN+U", "program": "dft", "energy_above_hull_meV_per_atom": 35, "magnetic_order": "antiferromagnetic"}, "notes_on_the_results": {"notes": ["The anisotropy is not settled, since r²SCAN loses the gap that the crystal has in its ground state; and since the spins' response to spin–orbit coupling could not be solved in second variation. The finest k-mesh has 144 points, with a smearing of 0.1 eV.", "The remaining notes are on the crystal's structure and ground state.", "Started from a learned potential's guess instead, DFT relaxes the crystal into another form, with space group C2 and 15.29 Å³ per atom, which is 13 meV per atom lower, and which the energy above the hull doesn't count."]}, "run_times": {"this_calculation": ["r²SCAN single point with force-theorem magnetic anisotropy, stopped by an error (30 atoms, 50 k-points, spin-polarised): 55 s on 16 vCPUs (AMD EPYC).", "r²SCAN single point, 4 runs (30 atoms, spin-polarised): from 22 s (50 k-points) to 51 s (144 k-points) on 16 vCPUs (AMD EPYC), summing to 2.3 min.", "pymatgen, Ewald sums of magnetic dipoles: 1 s on 4 vCPUs (Intel Xeon).", "Together these used 51 vCPU-minutes."]}}